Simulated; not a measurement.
{"formula": "AlN", "space_group": "P6_3mc", "property": "the electronic and static permittivities, Born charges and optical vibrations at Γ", "method": {"name": "the dielectric response, starting from the crystal as relaxed in HSE06", "program": "our DFT code", "run_in": "HSE06", "as_run": ["Our DFT code calculated the response to a field and the vibrations at Γ by perturbation theory in HSE06, for the relaxed crystal."], "by_quantity": ["birefringence: HSE06, of the electrons alone, at long wavelengths; in size", "refractive index: HSE06, of the electrons alone, at long wavelengths"], "in_general": "Perturbation theory gives the electronic permittivity and, except in most magnets, the Born charges. Where it can't take the ground state's functional, another stands in. Harmonic vibrations give the ions' part. Against measurements, r²SCAN's electronic permittivity was typically 5% off (HSE06's 2%), at worst 31% high or 66% low, and the top frequency 3%. Across 120 crystals, r²SCAN's static permittivity was typically 4% off below 20, and 21% above. Our DFT code gives the electrons' response and force constants. A repeat uses VASP. Our own scripts take slopes where runs give only forces or Berry phases, impose symmetry and sum rules, find the modes, and apply Gonze and Lee's formulas."}, "notes": ["Our DFT code calculated the response to a field and the vibrations at Γ by perturbation theory in HSE06, for the relaxed crystal."], "values": {"electronic_permittivity": 4.14, "static_permittivity": 8.1, "refractive_index": 2.035, "birefringence": 0.044, "lowest_optical_vibration_at_Γ_in_cm⁻¹": 248, "highest_vibration_at_Γ_without_the_longitudinal_shift_in_cm⁻¹": 745, "highest_vibration_at_Γ_with_the_longitudinal_shift_in_cm⁻¹": 930}, "structure": {"cell": {"a": 3.105, "c": 4.967}, "sites": [["Al", "2b", "1/3", "2/3", 0], ["N", "2b", "1/3", "2/3", 0.3821]], "relaxed_in": "HSE06", "starting_structure": "a measured one from the Crystallography Open Database"}, "notes_on_the_results": {"notes": ["Electronic permittivity ε∞, with the ions held: 4.08 in the plane of a and b and 4.26 along c, with a mean of 4.14. Well below the gap and above the vibrations, the mean gives a refractive index of 2.035, and the birefringence is 0.044, with the higher index for a field along c.", "Born charges in e, as means over directions: Al +2.59, N −2.59. For a shift and a field along c they are +2.69 and −2.69.", "Static permittivity, with the ions free and the cell held: 7.67 in the plane of a and b and 9.10 along c, with a mean of 8.15. Of the 4.00 that the ions add to the mean, 2.39 comes from the vibration at 679 cm⁻¹ (kinetic energy 66% N and 34% Al) and 1.61 from that at 620 cm⁻¹ (66% N and 34% Al). The polar vibrations' mean frequency, weighted by what each adds and taken over inverse squares, is 653 cm⁻¹.", "Optical vibrations at Γ, without the longitudinal shift, in cm⁻¹: 248 (×2), 559, 620*, 666 (×2), 679* (×2), 745. Those marked * are infrared-active. The lowest one's kinetic energy is 71% Al and 29% N, and the highest one's 100% N. With the field that a long polar wave brings, the highest frequency in any direction is 930 cm⁻¹, and that vibration's kinetic energy is 66% N and 34% Al."]}, "run_times": {"this_calculation": ["Our DFT code, HSE06 DFPT Γ-point phonons with their ground state (4 atoms, 320 k-points): 54 s on 16 vCPUs (Intel Xeon).", "Our DFT code, HSE06 single point (4 atoms, 75 k-points): 2 s on 16 vCPUs (Intel Xeon).", "Our DFT code, HSE06 DFPT permittivity and Born charges with their ground state (4 atoms, 75 k-points, 144-point k-mesh for the field's response in a reduced basis, 48-point k-mesh for the exact exchange in that response): 35 s on 16 vCPUs (Intel Xeon).", "Together these used 24 vCPU-minutes."]}}